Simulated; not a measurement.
{"formula": "BaCoGe", "space_group": "C2/m", "property": "relaxed structure and formation energy", "method": {"name": "r²SCAN", "program": "dft", "known_error": "On magnetic metals in our tests, it missed measured formation enthalpies by 0.08 eV per atom and volumes by 2% on average. Its competing phases and elements may have used any of our builds. Put on one zero, their energies agreed within 0.13 meV per atom in nine of ten, but about one magnetic run in fifty ended in another state."}, "notes": ["A learned potential took the relaxation's first steps, and DFT finished it. No distortion of lower symmetry was looked for, except any that an order of spins or orbitals brings, so the crystal may be unstable against one.", "The hull is built from a list of measured and predicted phases of these elements, in the same method. Most of those were relaxed by a learned potential and then loosely by DFT, which in a few left the potential's cell as it was.", "In our tests the cohesive energies of 22 transition metals missed by 0.4 eV per atom on average, and a compound carries its elements' errors in proportion.", "The states at the Fermi level are averaged over about 0.1 eV.", "The formation energy is relative to bcc Ba, ferromagnetic fcc Co (lower in r²SCAN than its usual form) and diamond Ge.", "r²SCAN puts the magnetic metals Cr, Fe and Co too low in energy beside many of their compounds, so one that has been made can seem unstable, most of all where that element is among its competing phases. In our tests, the formation energies of CoSb, Co₂P, Zr₂Co, HfCo₂, FeGe, FeSi and Cr₃Si lay about 0.1 to 0.2 eV per atom above measured ones, but those of Pt's alloys with Cr or Fe (CrPt₃, FePt, FePt₃ and Fe₃Pt) lay about as far below.", "r²SCAN can give a metal moments that are too large, or that the real one lacks, and can choose the wrong order."], "caution": "Some of these results are doubtful; see the notes after them.", "values": {"formation_energy_eV_per_atom": -0.356, "energy_above_hull_meV_per_atom": 124, "cohesive_energy_eV_per_atom": 3.9, "band_gap_eV": 0.0, "states_at_fermi_level_per_eV_per_atom": 0.35, "unenhanced_sommerfeld_coefficient_mJ_per_K2_per_mol_of_atoms": 0.84, "density_g_per_cm3": 5.74, "volume_Å3_per_atom": 25.94, "magnetic_order": "antiferromagnetic", "kind_of_order_is_decided_in_this_method": true, "net_moment_μB_per_formula_unit": 0.0, "dimensions_of_bonding": 3, "is_polar": false, "nearest_neighbours_Å": {"Co–Ge": 2.32, "Ba–Co": 3.1}, "neighbours": {"Ba": "5 Co at 3.10 to 3.79 Å, 7 Ge at 3.58 to 3.77 Å and 2 Ba at 3.84 and 3.96 Å", "Co": "3 Ge (2 at 2.32 and 1 at 2.34 Å), 2 Co at 2.58 Å and 5 Ba at 3.10 to 3.79 Å", "Ge": "3 Co (2 at 2.32 and 1 at 2.34 Å) and 7 Ba at 3.58 to 3.77 Å"}, "shortest_distances_of_other_pairs_Å": {"Ge–Ge": 3.89}, "lowest_mixture_of_other_formulas": [{"formula": "BaGe", "space_group": "Cmcm", "share_of_atoms": 0.667, "formation_energy_eV_per_atom": -0.719, "structure_is_from": "the Materials Project"}, {"formula": "Co", "share_of_atoms": 0.333}], "energy_above_that_mixture_meV_per_atom": 124}, "structure": {"cell": {"a": 12.675, "b": 4.242, "c": 5.978, "beta": 104.43}, "sites": [["Ba", "4i", 0.102, 0, 0.3109], ["Co", "4i", 0.2064, 0, 0.8929], ["Ge", "4i", 0.3672, 0, 0.1897]], "relaxed_in": "r²SCAN", "before_relaxation": {"source": "a calculated one from the Alexandria database", "space_group": "C2/m", "cell": {"a": 12.558, "b": 4.237, "c": 5.986, "beta": 103.83}, "sites": [["Ba", "4i", 0.1044, 0, 0.3111], ["Co", "4i", 0.2075, 0, 0.8982], ["Ge", "4i", 0.3697, 0, 0.185]]}}, "notes_on_the_results": {"notes": ["Another structure of this formula, one built by analogy with a form of BaNiGe, in space group Pnma, lies 1 meV per atom below the crystal, which counts as a tie, and has nearly the same volume.", "A non-collinear magnetic order, of which none was calculated, is likely to be lower.", "In its magnetic order, a distortion strains the crystal by up to 0.3%, which is averaged out in the structure that is given."]}, "run_times": {"relaxation_and_ground_state": ["The learned potential PET-OMat, first guess at the structure, which DFT may not use (6 atoms): 10 s on 4 vCPUs (AMD EPYC).", "r²SCAN single point, 9 runs (6 atoms): from 13 s (225 k-points, light settings) to 63 s (225 k-points, spin-polarised, light settings) on 4 vCPUs (Intel Xeon), summing to 4.9 min.", "r²SCAN single point, 17 runs (spin-polarised): from 7 s (12 atoms, 120 k-points, light settings) to 2.7 min (24 atoms, 192 k-points) on 16 vCPUs, summing to 10 min.", "r²SCAN relaxation, 4 runs (spin-polarised): from 38 s (6 atoms, 240 k-points, 7 steps) to 2.4 min (12 atoms, 140 k-points, 10 steps) on 16 vCPUs (Intel Xeon), summing to 7.1 min.", "r²SCAN single point with band energies (12 atoms, 384 k-points, bands at 427 k-points, spin-polarised): 2.4 min on 16 vCPUs (Intel Xeon).", "Together these used 5.6 vCPU-hours."]}}